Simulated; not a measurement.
{"material": "P6/mmm TaB₂(10-12) on P4₁32 Ta₃Al₂C(100)", "family": "joints between two conductors", "design": {"substrate": "Ta3Al2C", "film": "TaB2", "fit": 1}, "method": "One abrupt interface between two stoichiometric slabs in vacuum, at 0 K, with the film strained to the substrate. Indices are on the axes of each space group's standard setting. Each crystal was relaxed beforehand in r²SCAN+rVV10 in VASP. The learned potential PET-MAD ranked its faces and endings, and with D3 chose the arrangement, and but for magnetic metals and some other magnets set the film's thinning and inner displacements and each slab's far face, which DFT holds as they are. r²SCAN+rVV10 in our DFT code (PAW, 480 eV, dipole correction) relaxed up to 6 Å on each side of the interface, and the same atoms of each slab alone, for up to three pairs of endings. The values are those of the pair with the highest work of separation less the cost of its two cuts, which is the potential's less what the bare slabs gain in DFT.", "check_against_measurements": {"summary": "The works were compared with published values for 30 pairs. The 6 pairs of solid elements, whose values rest on estimated surface energies, were 0.27 J/m² off (root mean square), but the 24 of a metal on a carbide, nitride or boride, mostly measured as liquid drops and then raised by 28% (the median by which the solid metals' calculated surface energies exceed their liquids' measured surface tensions), were 1.3 J/m² too high on average, and their differences hardly beat predicting none (1.15 against 1.26 J/m²). The work functions of 41 faces, nearly all of elements, were 0.31 eV off, and 0.11 eV too low on average. Works between other compounds, and the distance, are unchecked. About a fifth of the library was added after this comparison: most of its magnets, ordered alloys and semimetals, every crystal of over 24 atoms, and those with Pr, Nd or a noble gas.", "properties": {"work of separation": {"bar": "missed, with an error in a change of 1.18 J/m², against a bar of 0.45 and 1.44 for predicting no change", "least_change_taken_as_resolved": "1.45 J/m²"}, "contact potential": {"bar": "missed, with an error in a change of 0.41 eV, against a bar of 0.30 and 0.82 for predicting no change", "least_change_taken_as_resolved": "0.45 eV"}}}, "warnings": ["Nothing tests how far the two crystals would react in time, or whether this interface could be grown. Other faces, endings or oxygen contents can give very different values."], "caution": "Some of these results are doubtful; see the notes after them.", "substrate": {"formula": "Ta3Al2C", "space_group": "P4_132", "lattice_lengths_A": [7.043, 7.043, 7.043], "face": "(100)", "cells_in_the_ending": 1, "outer_planes_before_relaxing": "TaAl, TaC at 0.6 Å, TaAl at 1.0 Å, TaAl at 1.8 Å", "on_the_relaxed_bare_face": "each element's outermost atom lies at a depth of 0.0 Å for Ta, 0.0 Å for Al and 0.4 Å for C", "bare_work_function_eV": 4.1}, "film": {"formula": "TaB2", "space_group": "P6/mmm", "lattice_lengths_A": [3.082, 3.082, 3.31], "face": "(10-12)", "cells_in_the_ending": 1, "outer_planes_before_relaxing": "Ta, B at 0.5 Å, B at 0.9 Å, Ta at 1.4 Å", "on_the_relaxed_bare_face": "each element's outermost atom lies at a depth of 0.0 Å for Ta and 0.1 Å for B", "note": "The lattice lengths are the unstrained crystal's, and the bare levels the strained film's.", "bare_work_function_eV": 4.11}, "fit": "5 cells of TaB₂(10-12) on 2 of Ta₃Al₂C(100), with [4-2-2-3] along [010], in 99.2 Å² and 204 atoms; the film is strained by +2.2% and +0.3% in the plane and −0.5% along its normal", "values": {"work_of_separation_J_per_m2": 4.19, "shortest_distance_across_A": 1.51, "contact_potential_eV": 0.01}, "standard_errors": {"work_of_separation_J_per_m2": 0.04, "contact_potential_eV": 0.09, "shortest_distance_across_A": 0.28}, "definitions": {"work_of_separation_J_per_m2": "The energy to part the interface into two relaxed slabs, with the film still strained.", "shortest_distance_across_A": "The shortest distance between an atom of the substrate and one of the film.", "contact_potential_eV": "The film's work function less the substrate's, on the bare faces that join.", "standard_errors": "Rough allowances for tied endings, a field in a slab, charge in r²SCAN's bands or a semimetal's gap on the k-mesh. They aren't statistical, and leave out the method's own error."}, "search": ["the learned potential PET-MAD, with D3's dispersion, relaxed 120 placings of 6 pairs of endings, and has a work of separation of 4.58 J/m² for this one", "Ta₃Al₂C ends, before relaxing and in one cell of its face, in TaAl, TaC at 0.6 Å, TaAl at 1.0 Å, TaAl at 1.8 Å", "TaB₂ ends, before relaxing and in one cell of its face, in Ta, B at 0.5 Å, B at 0.9 Å, Ta at 1.4 Å"], "other_endings": ["in the same DFT with Ta₃Al₂C ending in TaC, TaAl at 0.5 Å, TaAl at 1.3 Å, TaC at 1.8 Å, which ranks 0.02 J/m² behind: contact potential −0.09 eV and work of separation 4.12 J/m², with a bare work function of 4.19 eV for Ta₃Al₂C and B–C nearest across (its joined cell's furthest atom, of Al, moved 2.39 Å; less sure, for a rearranged joined cell and a rearranged bare slab)", "in the same DFT with Ta₃Al₂C ending in TaAl, TaAl at 0.9 Å, TaC at 1.4 Å, TaAl at 1.8 Å, which ranks 0.04 J/m² behind: contact potential −0.16 eV and work of separation 4.11 J/m², with a bare work function of 4.27 eV for Ta₃Al₂C and B–Al nearest across (its joined cell's furthest atom, of Al, moved 3.16 Å; less sure, for a rearranged joined cell)", "another pair of endings ties with the first, in this ranking or in the potential's alone, so its values could have come first"], "bonding": "shortest distance across 1.51 Å (B–C, the film's atom first); contacts within 1.17 times their covalent radii and 0.7 Å of both atoms' shortest: B–C 1.0 per nm² at 1.51 Å, Ta–C 2.0 per nm² at 2.18–2.33 Å, B–Ta 6.0 per nm² at 2.30–2.92 Å, B–Al 3.0 per nm² at 2.32–2.40 Å, Ta–Al 7.1 per nm² at 2.66–3.17 Å, Ta–Ta 11.1 per nm² at 2.72–3.18 Å", "structure": {"cell_A": [[7.043, 0.0, 0.0], [0.0, 14.086, 0.0], [0.0, 0.0, 38.4]], "symbols": "Ta Al Ta C Al Ta Ta Al Ta C Al Ta Ta Al Ta C Al Ta Ta Al Ta C Al Ta Ta Al Ta C Al Ta Ta Al Ta C Al Ta Ta Al Ta C Al Ta Ta Al Ta C Al Ta Ta Al Ta C Al Ta Ta Al Ta C Al Ta Ta Al Ta C Al Ta Ta Al Ta C Al Ta Ta Al Ta C Al Ta Ta Al Ta C Al Ta B B Ta B B Ta B B Ta B B Ta B B Ta B B Ta B B Ta B B Ta B B Ta B B Ta B B Ta B B Ta B B Ta B B Ta B B Ta B B Ta B B Ta B B Ta B B Ta B B Ta B B Ta B B Ta B B Ta B B Ta B B Ta B B Ta B B Ta B B Ta B B Ta B B Ta B B Ta B B Ta B B Ta B B Ta B B Ta B B Ta B B Ta B B Ta B B Ta B B Ta", "substrate_atoms": 84, "positions_from_the_learned_potential_A": [[3.38, 2.65, 7.64], [5.85, 1.21, 7.66], [1.43, 0.41, 8.3], [4.41, 4.3, 8.07], [0.64, 3.13, 8.28], [5.99, 5.54, 8.64], [2.7, 4.99, 9.25], [4.0, 0.5, 9.39], [4.97, 3.18, 9.9], [0.85, 6.1, 9.74], [2.25, 2.29, 10.2], [6.72, 0.84, 10.41], [0.31, 4.44, 11.0], [4.77, 5.8, 11.18], [2.07, 6.73, 11.57], [6.21, 2.64, 11.58], [3.02, 4.03, 11.96], [4.41, 1.45, 12.17], [0.88, 2.08, 12.78], [6.55, 6.55, 12.95], [5.6, 3.84, 13.34], [2.64, 0.88, 13.34], [1.27, 4.79, 13.73], [3.85, 6.19, 13.88], [3.2, 2.64, 14.5], [5.8, 1.25, 14.71], [1.45, 0.3, 15.13], [4.39, 4.45, 15.04], [0.55, 3.01, 15.45], [6.18, 5.61, 15.65], [2.65, 4.97, 16.24], [4.02, 0.49, 16.44], [4.96, 3.24, 16.7], [0.87, 6.18, 16.85], [2.31, 2.27, 17.31], [6.8, 0.95, 17.37], [0.37, 4.29, 17.93], [5.02, 5.92, 18.45], [2.06, 6.71, 18.55], [6.13, 2.74, 18.4], [3.11, 4.16, 18.86], [4.57, 1.49, 18.97], [3.38, 9.7, 7.64], [5.85, 8.26, 7.66], [1.43, 7.45, 8.3], [4.41, 11.35, 8.07], [0.64, 10.17, 8.28], [5.99, 12.59, 8.64], [2.7, 12.04, 9.25], [4.0, 7.54, 9.39], [4.97, 10.22, 9.9], [0.85, 13.14, 9.74], [2.25, 9.33, 10.2], [6.72, 7.89, 10.41], [0.31, 11.48, 11.0], [4.77, 12.84, 11.18], [2.07, 13.78, 11.57], [6.21, 9.68, 11.58], [3.02, 11.07, 11.96], [4.41, 8.49, 12.17], [0.88, 9.12, 12.78], [6.55, 13.59, 12.95], [5.6, 10.88, 13.34], [2.64, 7.92, 13.34], [1.27, 11.83, 13.73], [3.83, 13.19, 13.91], [3.21, 9.69, 14.55], [5.78, 8.32, 14.72], [1.44, 7.37, 15.07], [4.39, 11.45, 15.12], [0.5, 10.07, 15.53], [6.2, 12.61, 15.71], [2.61, 12.0, 16.33], [4.02, 7.51, 16.47], [4.96, 10.26, 16.89], [0.81, 13.13, 16.99], [2.22, 9.29, 17.28], [6.75, 7.98, 17.41], [0.31, 11.35, 18.32], [4.88, 12.84, 18.2], [2.06, 13.84, 18.59], [6.1, 9.53, 18.74], [2.98, 11.13, 19.0], [4.17, 8.49, 19.05], [4.19, 3.09, 30.76], [4.18, 1.33, 30.51], [6.21, 2.34, 29.94], [1.36, 3.44, 29.73], [1.4, 1.69, 29.27], [3.5, 2.74, 28.59], [5.67, 3.83, 28.17], [5.66, 2.07, 27.71], [0.75, 3.13, 27.28], [4.28, 1.38, 26.78], [4.3, 13.71, 26.32], [5.03, 3.51, 25.88], [0.12, 4.58, 25.4], [0.15, 2.83, 24.93], [3.7, 1.1, 24.48], [5.83, 2.16, 24.01], [5.87, 0.4, 23.57], [6.55, 4.3, 23.09], [3.08, 2.54, 22.6], [1.65, 3.57, 22.17], [5.24, 1.8, 21.73], [0.29, 2.77, 21.22], [0.35, 1.04, 20.73], [2.35, 2.15, 20.43], [2.78, 5.91, 30.76], [2.77, 4.14, 30.51], [4.8, 5.15, 29.94], [7.0, 6.25, 29.73], [7.03, 4.51, 29.27], [2.09, 5.56, 28.59], [4.26, 6.65, 28.17], [4.25, 4.88, 27.71], [6.39, 5.95, 27.28], [2.87, 4.19, 26.78], [2.89, 2.44, 26.32], [3.62, 6.33, 25.88], [5.76, 7.4, 25.41], [5.78, 5.65, 24.94], [2.29, 3.91, 24.46], [4.41, 4.98, 23.99], [4.45, 3.24, 23.51], [5.17, 7.14, 23.09], [1.66, 5.36, 22.6], [0.25, 6.45, 22.18], [3.77, 4.72, 21.68], [5.89, 5.83, 21.23], [6.38, 3.09, 19.85], [0.86, 4.97, 20.49], [1.37, 8.72, 30.76], [1.36, 6.96, 30.51], [3.39, 7.97, 29.94], [5.59, 9.07, 29.73], [5.62, 7.33, 29.27], [0.68, 8.38, 28.59], [2.85, 9.47, 28.17], [2.85, 7.7, 27.71], [4.98, 8.77, 27.28], [1.46, 7.01, 26.78], [1.48, 5.26, 26.32], [2.21, 9.15, 25.88], [4.35, 10.21, 25.42], [4.38, 8.47, 24.95], [0.88, 6.72, 24.47], [3.01, 7.79, 23.99], [3.03, 6.05, 23.52], [3.79, 9.93, 23.11], [0.29, 8.19, 22.61], [5.96, 9.26, 22.17], [2.41, 7.52, 21.63], [4.56, 8.58, 21.31], [4.55, 6.85, 20.73], [6.69, 7.89, 20.35], [7.0, 11.54, 30.76], [7.0, 9.78, 30.51], [1.98, 10.79, 29.94], [4.18, 11.89, 29.73], [4.21, 10.15, 29.27], [6.32, 11.2, 28.59], [1.44, 12.28, 28.17], [1.44, 10.52, 27.71], [3.57, 11.58, 27.28], [0.05, 9.83, 26.78], [0.07, 8.07, 26.32], [0.8, 11.96, 25.88], [2.94, 13.03, 25.4], [2.97, 11.29, 24.95], [6.53, 9.54, 24.47], [1.62, 10.6, 24.01], [1.65, 8.86, 23.54], [2.35, 12.72, 23.08], [5.93, 10.99, 22.65], [4.54, 12.03, 22.25], [1.04, 10.32, 21.72], [3.15, 11.36, 21.28], [3.22, 9.65, 20.81], [5.33, 10.73, 20.38], [5.6, 0.27, 30.76], [5.59, 12.59, 30.51], [0.57, 13.61, 29.94], [2.77, 0.62, 29.73], [2.81, 12.96, 29.27], [4.91, 14.01, 28.59], [0.04, 1.01, 28.17], [0.03, 13.34, 27.71], [2.16, 0.32, 27.28], [5.69, 12.64, 26.78], [5.71, 10.89, 26.32], [6.44, 0.69, 25.88], [1.53, 1.76, 25.4], [1.57, 0.01, 24.95], [5.13, 12.35, 24.5], [0.21, 13.41, 24.01], [0.24, 11.67, 23.55], [0.94, 1.43, 23.09], [4.52, 13.8, 22.7], [3.07, 0.76, 22.21], [6.67, 13.09, 21.71], [1.7, 0.01, 21.12], [1.72, 12.35, 20.54], [3.88, 13.42, 20.58]], "relaxed_positions_A": [[3.38, 2.65, 7.64], [5.85, 1.21, 7.66], [1.43, 0.41, 8.3], [4.41, 4.3, 8.07], [0.64, 3.13, 8.28], [5.99, 5.54, 8.64], [2.7, 4.99, 9.25], [4.0, 0.5, 9.39], [4.97, 3.18, 9.9], [0.85, 6.1, 9.74], [2.25, 2.29, 10.2], [6.72, 0.84, 10.41], [0.31, 4.44, 11.0], [4.77, 5.8, 11.18], [2.07, 6.73, 11.57], [6.21, 2.64, 11.58], [3.02, 4.03, 11.96], [4.41, 1.45, 12.17], [0.88, 2.08, 12.78], [6.55, 6.55, 12.95], [5.6, 3.84, 13.34], [2.64, 0.88, 13.34], [1.27, 4.79, 13.73], [3.85, 6.2, 13.88], [3.21, 2.65, 14.52], [5.81, 1.27, 14.71], [1.46, 0.3, 15.14], [4.4, 4.46, 15.06], [0.56, 3.01, 15.47], [6.2, 5.62, 15.68], [2.65, 4.98, 16.25], [4.04, 0.49, 16.43], [4.99, 3.23, 16.73], [0.88, 6.18, 16.91], [2.32, 2.27, 17.3], [6.81, 0.96, 17.4], [0.41, 4.25, 17.92], [5.13, 5.9, 18.65], [2.04, 6.71, 18.63], [6.06, 2.79, 18.47], [3.15, 4.17, 18.9], [4.52, 1.51, 18.99], [3.38, 9.7, 7.64], [5.85, 8.26, 7.66], [1.43, 7.45, 8.3], [4.41, 11.35, 8.07], [0.64, 10.17, 8.28], [5.99, 12.59, 8.64], [2.7, 12.04, 9.25], [4.0, 7.54, 9.39], [4.97, 10.22, 9.9], [0.85, 13.14, 9.74], [2.25, 9.33, 10.2], [6.72, 7.89, 10.41], [0.31, 11.48, 11.0], [4.77, 12.84, 11.18], [2.07, 13.78, 11.57], [6.21, 9.68, 11.58], [3.02, 11.07, 11.96], [4.41, 8.49, 12.17], [0.88, 9.12, 12.78], [6.55, 13.59, 12.95], [5.6, 10.88, 13.34], [2.64, 7.92, 13.34], [1.27, 11.83, 13.73], [3.85, 13.21, 13.9], [3.21, 9.69, 14.56], [5.78, 8.32, 14.74], [1.45, 7.36, 15.09], [4.41, 11.44, 15.12], [0.49, 10.08, 15.53], [6.18, 12.63, 15.72], [2.63, 12.0, 16.31], [4.04, 7.48, 16.51], [4.94, 10.26, 16.94], [0.82, 13.14, 16.94], [2.21, 9.29, 17.27], [6.74, 7.99, 17.45], [0.28, 11.39, 18.24], [4.88, 12.86, 18.26], [2.06, 13.79, 18.55], [6.1, 9.54, 18.8], [2.93, 11.15, 18.99], [4.15, 8.5, 19.07], [4.16, 3.12, 30.81], [4.15, 1.36, 30.56], [6.18, 2.37, 30.0], [1.33, 3.47, 29.78], [1.37, 1.73, 29.32], [3.47, 2.78, 28.64], [5.64, 3.86, 28.22], [5.63, 2.1, 27.76], [0.72, 3.17, 27.33], [4.25, 1.41, 26.83], [4.27, 13.74, 26.38], [5.0, 3.54, 25.93], [0.08, 4.61, 25.43], [0.1, 2.86, 24.99], [3.66, 1.13, 24.53], [5.78, 2.19, 24.07], [5.83, 0.43, 23.61], [6.48, 4.35, 23.12], [3.03, 2.56, 22.63], [1.61, 3.61, 22.22], [5.18, 1.8, 21.8], [0.22, 2.88, 21.39], [0.22, 1.09, 20.73], [2.26, 2.17, 20.46], [2.75, 5.94, 30.81], [2.74, 4.18, 30.56], [4.77, 5.19, 30.0], [6.97, 6.29, 29.78], [7.0, 4.54, 29.32], [2.06, 5.59, 28.64], [4.23, 6.68, 28.22], [4.22, 4.92, 27.76], [6.36, 5.98, 27.33], [2.84, 4.23, 26.83], [2.86, 2.47, 26.38], [3.59, 6.36, 25.93], [5.72, 7.43, 25.45], [5.73, 5.68, 25.0], [2.25, 3.94, 24.5], [4.37, 5.01, 24.04], [4.41, 3.28, 23.52], [5.13, 7.16, 23.15], [1.61, 5.39, 22.63], [0.22, 6.47, 22.2], [3.7, 4.77, 21.71], [5.83, 5.84, 21.26], [6.69, 2.56, 19.83], [0.82, 4.98, 20.51], [1.34, 8.76, 30.81], [1.33, 6.99, 30.56], [3.36, 8.0, 30.0], [5.56, 9.1, 29.78], [5.59, 7.36, 29.32], [0.65, 8.41, 28.64], [2.82, 9.5, 28.22], [2.82, 7.73, 27.76], [4.95, 8.8, 27.33], [1.43, 7.04, 26.83], [1.45, 5.29, 26.38], [2.18, 9.18, 25.93], [4.32, 10.24, 25.47], [4.34, 8.5, 25.0], [0.84, 6.75, 24.53], [2.97, 7.81, 24.04], [2.99, 6.08, 23.55], [3.75, 9.96, 23.16], [0.25, 8.21, 22.64], [5.92, 9.28, 22.19], [2.37, 7.55, 21.68], [4.52, 8.61, 21.34], [4.52, 6.89, 20.76], [6.66, 7.91, 20.36], [6.97, 11.57, 30.81], [6.97, 9.81, 30.56], [1.95, 10.82, 30.0], [4.15, 11.92, 29.78], [4.18, 10.18, 29.32], [6.28, 11.23, 28.64], [1.41, 12.32, 28.22], [1.41, 10.55, 27.76], [3.54, 11.62, 27.33], [0.02, 9.86, 26.83], [0.04, 8.11, 26.38], [0.77, 12.0, 25.93], [2.91, 13.06, 25.45], [2.93, 11.32, 25.01], [6.49, 9.56, 24.53], [1.58, 10.63, 24.06], [1.61, 8.88, 23.58], [2.31, 12.77, 23.14], [5.88, 11.01, 22.68], [4.5, 12.07, 22.28], [1.0, 10.35, 21.79], [3.08, 11.37, 21.3], [3.16, 9.66, 20.83], [5.25, 10.73, 20.42], [5.57, 0.3, 30.81], [5.56, 12.63, 30.56], [0.54, 13.64, 30.0], [2.74, 0.65, 29.78], [2.78, 13.0, 29.32], [4.88, 14.05, 28.64], [0.01, 1.05, 28.22], [-0.0, 13.37, 27.76], [2.13, 0.35, 27.33], [5.66, 12.68, 26.83], [5.68, 10.92, 26.38], [6.41, 0.73, 25.93], [1.5, 1.8, 25.45], [1.52, 0.04, 25.01], [5.08, 12.39, 24.55], [0.17, 13.44, 24.06], [0.21, 11.71, 23.58], [0.89, 1.47, 23.14], [4.47, 13.83, 22.72], [3.0, 0.8, 22.23], [6.64, 13.1, 21.77], [1.61, 0.04, 21.11], [1.67, 12.38, 20.6], [3.78, 13.43, 20.62]], "largest_force_eV_per_A": 0.039}, "notes_on_the_results": {"warnings": ["The joined cell has rearranged, moving an atom of B in TaB₂ by 1.9 Å, and another search could end elsewhere."]}, "run_times": ["structure search with the learned potential PET-MAD and D3 (204 atoms): 866 s on 16 vCPUs (AMD EPYC).", "r²SCAN+rVV10 relaxation of a slab in our DFT code, 7 runs (84 to 204 atoms): 89 to 676 s each on 16 vCPUs (AMD EPYC, Intel Xeon).", "r²SCAN+rVV10 single point of a slab in our DFT code, 7 runs (84 to 204 atoms): 44 to 649 s each on 16 vCPUs (AMD EPYC, Intel Xeon)."]}